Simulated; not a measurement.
{"formula": "Fr3InSb2", "space_group": "Ibam", "property": "relaxed structure and formation energy", "method": {"name": "r²SCAN+rVV10", "program": "dft", "known_error": "On compounds with a large volume per atom in our tests, it missed measured formation enthalpies by 0.06 eV per atom and volumes by 1.7% on average."}, "notes": ["The values with spin–orbit coupling rest on a further run, with no atom moved. All the others leave it out.", "The hull is built from a list of measured and predicted phases of these elements, in the same method. Most of those were relaxed by a learned potential and then loosely by DFT, which in a few left the potential's cell as it was.", "A label such as Fr1 counts that element's sites, in the structure's order.", "Our list of phases has no other structure of this formula, so none was compared.", "Nearly all the compounds of Fr from which the hull is built are copies of like elements' compounds, so a missing competing phase is likelier than usual.", "Francium has no stable isotope, so this crystal is radioactive.", "Without spin–orbit coupling, a narrow gap in r²SCAN+rVV10 of a compound of Sb, Te, Hg or Tl can be too wide as well as too narrow."], "caution": "Some of these results are doubtful; see the notes after them.", "structure": {"cell": {"a": 9.04, "b": 16.549, "c": 7.721}, "sites": [["Fr", "4a", 0, 0, 0.25], ["Fr", "8j", 0.2201, 0.3277, 0], ["In", "4b", 0.5, 0, 0.25], ["Sb", "8j", 0.1745, 0.5932, 0]], "relaxed_in": "r²SCAN+rVV10", "before_relaxation": {"source": "a guess, made by putting other elements into another crystal's structure, with its cell estimated from like compounds, by learned potentials and a fit to DFT's volumes", "space_group": "Ibam", "cell": {"a": 9.145, "b": 16.509, "c": 7.859}, "sites": [["Fr", "4a", 0, 0, 0.25], ["Fr", "8j", 0.2173, 0.33, 0], ["In", "4b", 0.5, 0, 0.25], ["Sb", "8j", 0.1792, 0.592, 0]]}}, "values": {"formation_energy_eV_per_atom": -0.547, "energy_above_hull_meV_per_atom": 0, "band_gap_eV": 0.53, "gap_is_direct": false, "least_direct_gap_eV": 0.55, "density_g_per_cm3": 5.91, "volume_Å3_per_atom": 48.13, "magnetic_order": "none", "formation_energy_with_spin_orbit_eV_per_atom": -0.556, "band_gap_with_spin_orbit_eV": 0.48, "least_direct_gap_with_spin_orbit_eV": 0.56, "dimensions_of_bonding": 3, "is_polar": false, "nearest_neighbours_Å": {"In–Sb": 2.93, "Fr–Sb": 3.8}, "neighbours": {"Fr1": "4 Sb at 3.84 Å and 6 Fr (2 at 3.86 and 4 at 4.27 Å)", "Fr2": "5 Sb at 3.80 to 4.41 Å, 2 In at 3.98 Å and 4 Fr (2 at 4.27 and 2 at 4.67 Å)", "In": "4 Sb at 2.93 Å, 2 In at 3.86 Å and 4 Fr at 3.98 Å", "Sb": "2 In at 2.93 Å (82° apart) and 6 Fr at 3.80 to 4.10 Å [1 more Fr at 4.41 Å]"}, "lowest_mixture_of_other_formulas": [{"formula": "Fr6InSb3", "space_group": "P2_1/m", "share_of_atoms": 0.684, "formation_energy_eV_per_atom": -0.573, "structure_is_by_analogy": true}, {"formula": "Fr2In2Sb3", "space_group": "P2_1/c", "share_of_atoms": 0.299, "formation_energy_eV_per_atom": -0.489, "structure_is_by_analogy": true}, {"formula": "FrIn3", "space_group": "I-4m2", "share_of_atoms": 0.017, "formation_energy_eV_per_atom": -0.252, "structure_is_by_analogy": true}], "energy_above_that_mixture_meV_per_atom": -5}, "notes_on_the_results": {"notes": ["DFT reaches this structure both by itself and after a learned potential has taken the relaxation's first steps. No distortion of lower symmetry was looked for, except any that an order of spins or orbitals brings, so the crystal may be unstable against one.", "With a gap as narrow as this crystal's, r²SCAN+rVV10 can put the wrong valley lowest, as it does in Ge.", "The formation energy is relative to bcc Fr (a calculated form, as the solid has never been made), fcc In and rhombohedral Sb.", "The relaxed crystal is itself among the listed phases, one built by analogy with a form of Cs₃InSb₂.", "No moments survive from a start with parallel spins.", "The band gap is indirect, from a point near k = (0, 0.5, 0) to Γ. At their nearest, the two edges' k-points lie 0.19 Å⁻¹ apart. The least direct gap lies at Γ. Here k is in the reciprocal axes of the conventional cell."]}, "run_times": {"relaxation_and_ground_state": ["The learned potential PET-MAD, first guess at the structure, which DFT may not use (12 atoms): 17 s on 4 vCPUs (Intel Xeon).", "r²SCAN+rVV10 single point, 3 runs (12 atoms): from 1.7 min (24 k-points) to 3.3 min (16 k-points, spin-polarised) on 4 vCPUs (Intel Xeon), summing to 7.9 min.", "r²SCAN+rVV10 relaxation, 2 runs (12 atoms): 65 s (75 k-points, 2 steps) and 78 s (32 k-points, 9 steps) on 16 vCPUs.", "r²SCAN+rVV10 relaxation (12 atoms, 16 k-points, 3 steps): 3.4 min on 4 vCPUs (Intel Xeon).", "r²SCAN+rVV10 single point with band energies, 2 runs (12 atoms, 48 k-points): 29 s (bands at 11 k-points) and 32 s (bands at 63 k-points) on 16 vCPUs (Intel Xeon).", "r²SCAN+rVV10+SOC single point with band energies (12 atoms, 24 k-points, bands at 12 k-points): 4.5 min on 16 vCPUs (Intel Xeon).", "Together these used 2.9 vCPU-hours."]}}